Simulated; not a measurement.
{"formula": "Sn2Se3", "space_group": "Pnma", "property": "spin–orbit splittings at the band edges", "method": {"name": "r²SCAN with spin–orbit coupling", "program": "dft", "known_error": "In our tests on 11 semiconductors with no atom heavier than tellurium, r²SCAN's split-off energies were typically 5% under the measured ones (in Carrier and Wei, arXiv:cond-mat/0403409), while its gaps are usually too narrow, and its spin splittings have had only one test against measurement (Sakano et al., arXiv:1205.3005)."}, "notes": ["The bands, and so the gap, were made self-consistent with spin–orbit coupling, with no atom moved.", "The crystal has an inversion, which with time reversal keeps every level twofold, so no band's spins are split.", "Coordinates of k are in the reciprocal axes of the conventional cell."], "caution": "The crystal's structure or ground state is in some doubt; see the notes after the results.", "values": {"r²SCAN_gap_without_the_coupling_eV": 0.37, "r²SCAN_gap_with_the_coupling_eV": 0.36, "valence_top_at": "near k = (0.13, 0, 0)", "conduction_bottom_at": "zone-boundary point k = (0, 0.5, 0.5)", "valence_spin_splitting_meV": 0, "valence_spin_splitting_coefficient_α_eV_Å": 0, "conduction_spin_splitting_meV": 0, "conduction_spin_splitting_coefficient_α_eV_Å": 0}, "structure": {"cell": {"a": 9.372, "b": 3.929, "c": 14.643}, "sites": [["Sn", "4c", 0.0229, 0.25, 0.1655], ["Sn", "4c", 0.1624, 0.25, 0.5522], ["Se", "4c", 0.0212, 0.25, 0.3904], ["Se", "4c", 0.1608, 0.25, 0.9925], ["Se", "4c", 0.2848, 0.25, 0.7154]], "relaxed_in": "r²SCAN+rVV10", "starting_structure": "a guess, made by putting other elements into another crystal's structure, and relaxing or resizing it with learned potentials"}, "ground_state": {"method": "r²SCAN+rVV10", "program": "dft", "energy_above_hull_meV_per_atom": 6, "magnetic_order": "none"}, "notes_on_the_results": {"notes": ["Without the coupling, neither edge is a threefold level that lies clear of the other bands, so no split-off energy is given.", "The remaining notes are on the crystal's structure and ground state.", "In r²SCAN+rVV10, a gap as narrow as this crystal's is often half the real one, or less."]}, "run_times": {"this_property": ["r²SCAN single point, 2 runs (20 atoms): 21 s (20 k-points) and 43 s (72 k-points) on 4 vCPUs (AMD EPYC).", "r²SCAN single point with band energies, 3 runs (20 atoms, 48 k-points): from 22 s (bands at 42 k-points) to 32 s (bands at 82 k-points) on 16 vCPUs (AMD EPYC), summing to 77 s.", "r²SCAN+SOC single point with band energies (20 atoms, 36 k-points, with a search for the band edges over many further k-points): 45 s on 16 vCPUs (AMD EPYC).", "Together these used 37 vCPU-minutes."]}}